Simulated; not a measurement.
{"formula": "Sr2ZnRuO6", "space_group": "C2/m", "property": "surface energy and work function", "of": {"face": "(0 0 1)", "terminations": ["Zn, with O at 0.94 Å beneath it as cut", "O, with Sr at 0.21 Å beneath it as cut"]}, "method": {"name": "r²SCAN on a slab", "program": "dft", "known_error": "In our r²SCAN tests on four faces of Fe and Ni, work functions were 0.25 to 1.0 eV too low, and Fe's mean surface energy matched measurement; other magnets' are untested."}, "notes": ["The slab was started in the crystal's magnetic order, and no other was tried at the face.", "The surface stress is rough: in our test on one face of a metal, it went from 0.8 to 1.9 N/m with the mesh and the thickness.", "The moments are sizes, for each element's outermost atoms, however deep those lie. Each is within a sphere whose radius is about 0.4 of its atom's shortest bond, so a change in that bond at the face changes the value by that alone.", "The cut breaks 22.4 Sr–O (2.53 to 2.96 Å) and 11.2 Zn–O (2.05 to 2.06 Å) bonds per nm², for the two new faces together.", "The slab's two sides differ, so its energy and stress are their means, and any pair of numbers is in the order of the terminations.", "The slab is bare and stoichiometric. A learned potential (PET-OMat) chose its cut and starting positions, from which r²SCAN relaxed it, with its middle held. A reconstruction may have been missed, and no other thickness was tried.", "The remaining notes are on the crystal's structure and ground state.", "Without a U, r²SCAN can turn an insulating oxide or halide with moments into a metal.", "r²SCAN can give a metal moments that are too large, or that the real one lacks, and can choose the wrong order."], "caution": "The crystal's structure or ground state is in some doubt; see the notes after the results.", "structure": {"cell": {"a": 9.626, "b": 5.556, "c": 5.621, "beta": 125.56}, "sites": [["Sr", "4i", 0.2502, 0, 0.7479], ["Zn", "2a", 0, 0, 0], ["Ru", "2d", 0, 0.5, 0.5], ["O", "4i", 0.2591, 0, 0.2064], ["O", "8j", 0.0279, 0.2579, 0.2883]], "relaxed_in": "r²SCAN", "starting_structure": "a calculated one from the Alexandria database", "slab": {"atoms": 30, "thickness_A": 13.7, "surface_cell": {"a": 5.56, "b": 5.56, "gamma": 120.0}}}, "values": {"mean_surface_energy_J_per_m2": 1.1, "work_function_eV": [3.97, 4.44], "mean_tensile_surface_stress_averaged_over_directions_N_per_m": -0.3, "outer_atoms_move_out_from_slab_middle_A": [{"Zn": -0.51}, {"O": -0.06}], "moment_within_spheres_of_topmost_atoms_μB": [{"Ru": 1.49}, {"Ru": 0.51}], "their_moment_within_spheres_in_the_crystal_μB": [{"Ru": 1.08}, {"Ru": 1.08}]}, "ground_state": {"method": "r²SCAN", "program": "dft", "energy_above_hull_meV_per_atom": 11, "magnetic_order": "ferromagnetic"}, "notes_on_the_results": {"notes": ["Another cut of this face gives 1.05 J/m².", "The remaining notes are on the crystal's structure and ground state.", "The ground state leaves out spin–orbit coupling, which is strong on Ru, and can change or remove the moments, and with them the order and any gap."]}, "run_times": {"this_property": ["The learned potential PET-OMat, first guess at the structure, which DFT may not use (10 atoms): 10 s on 4 vCPUs (Intel Xeon).", "The learned potential PET-OMat, screening and relaxations of candidate slabs, 3 runs (at most 96 atoms): from 2.9 min (1 face) to 4.0 min (12 faces) on 16 vCPUs, summing to 9.9 min.", "r²SCAN relaxation in a fixed cell, 5 runs (spin-polarised, cell with vacuum): from 75 s (30 atoms, 49 k-points, 6 steps) to 3.7 min (60 atoms, 28 k-points, 10 steps) on 16 vCPUs, summing to 13 min.", "r²SCAN single point, 10 runs (spin-polarised): from 39 s (10 atoms, 1,500 k-points) to 4.0 min (60 atoms, 60 k-points, cell with vacuum) on 16 vCPUs, summing to 18 min.", "Together these used 11 vCPU-hours.", "These runs were for 5 cuts of its faces together."]}}